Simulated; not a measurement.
{"formula": "NaCdSe", "space_group": "P-1", "property": "Bader charges", "method": {"name": "r²SCAN+rVV10, with Bader's analysis of the density", "program": "our DFT code", "known_error": "In our tests on over 100 crystals, our DFT code's and VASP's mean charges of an element differed by 0.01 e in the median, and by about 0.3 e at most, in perchlorates, where our DFT code's match a calculation with all the electrons."}, "notes": ["A Bader charge is not an oxidation state: in a salt it's usually smaller, and in an alloy it also counts how the atoms share the space.", "Our own script averages the atoms' charges, and gives any maximum of the density on a bond between two like atoms of a non-metal or metalloid to those atoms.", "The remaining notes are on the crystal's structure and ground state.", "The gap in r²SCAN+rVV10 is typically 20 to 30% too narrow, by our tests."], "values": {"mean_charges_e": {"Na": 0.84, "Cd": 0.33, "Se": -1.17}, "mean_basin_volumes_Å3": {"Na": 10.0, "Cd": 26.4, "Se": 36.8}}, "structure": {"cell": {"a": 4.101, "b": 5.719, "c": 6.875, "alpha": 70, "beta": 77.39, "gamma": 78.39}, "sites": [["Na", "2i", 0.1739, 0.2101, 0.1134], ["Cd", "2i", 0.368, 0.2173, 0.5492], ["Se", "2i", 0.2386, 0.6612, 0.2192]], "relaxed_in": "r²SCAN+rVV10", "starting_structure": "a calculated one from the Alexandria database"}, "ground_state": {"method": "r²SCAN+rVV10", "program": "our DFT code", "energy_above_hull_meV_per_atom": 62, "magnetic_order": "none"}, "run_times": {"this_property": ["Our DFT code, r²SCAN+rVV10 single point with Bader charges (6 atoms, 270 k-points): 6 s on 16 vCPUs (Intel Xeon)."]}}